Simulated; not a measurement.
{"formula": "In3AlAs4", "space_group": "P-43m", "property": "a dopant's or impurity's charge states, levels and formation energy", "of": {"defect": "interstitial Li"}, "series": ["Guests between the atoms in In3AlAs4 (P-43m)", "Li between the atoms in different crystals"], "results": {"r²SCAN+rVV10": {"method": {"name": "r²SCAN+rVV10 supercell at one k-point, searched from several starting structures in PBEsol, corrected for its size, and set against HSE06's band edges, with the energies of the states that are stable or nearly so from a larger supercell of 96 atoms at four k-points", "program": "VASP 6.6.1 for the supercells and the alignment of the band edges, and our DFT code for the host's permittivities, gap in HSE06 and competing phases, with our own scripts for the search, the relaxations and the size correction", "known_error": "As it's run here, against 10 measured levels of interstitials (all in Si or Ge), this method was 0.08 eV off on average, or 7% of the gap (18% at worst), where guessing mid-gap is 27% off. Any that it didn't find in the gap (2) count as at its edge. That passed our mark. The tests of the method as it's run here weren't blind: the calculation, and our rules for which values count, were refined after results on those cases had been seen, though nothing was fitted to them. Formation energies were checked only for 8 interstitial 3d metals in Si, and were 0.43 eV (16%) from measured ones on average, and mostly too low.", "formation_energies": "They are VASP's, all lowered by 0.01 eV, which is our DFT code's difference from it on single points at a charge of +1, each with its own elements. That is because VASP's PAW files here are lighter."}, "values": {"host_band_gap_in_HSE06_eV": 1.04, "stable_charges": [1, 0], "transition_levels": [{"charges": "+1/0", "rests_on": "a hydrogen-like model with r²SCAN's band mass", "above_valence_band_eV": 1.03, "below_conduction_band_eV": 0.0, "kind": "shallow donor"}], "formation_energy_with_fermi_level_at_valence_band_top_eV": {"+1": -0.61, "0": 0.43}, "formation_energy_with_fermi_level_in_mid_gap_eV": -0.09, "growth_for_these_energies": {"favours_the_defect": "most", "chemical_potentials_from_elements_at_0_K_eV": {"Li": -0.92}, "in_equilibrium_with": ["the phases into which the crystal would decompose, in its place", "solid InAs from the Materials Project", "solid LiInAs (structure by analogy)"]}}, "bader_charges": {"method": "Bader's partition of r²SCAN+rVV10's density in our DFT code, on VASP's structures and spins, in units of e. They are usually much smaller than formal charges.", "by_the_cell's_charge": {"+1": {"guest": 0.87, "nearest_neighbours": [{"element": "In", "count": 4, "mean_charge": 0.82, "in_the_perfect_crystal": 0.84}, {"element": "Al", "count": 2, "mean_charge": 2.06, "in_the_perfect_crystal": 2.08}, {"element": "As", "count": 4, "mean_charge": -1.27, "in_the_perfect_crystal": -1.15}]}}}, "second_code": {"method": "Our DFT code repeated the stable states in r²SCAN+rVV10 as single points on VASP's structures and spins, with its own PAW files and its own energies of the elements. It then searched each for a lower electronic state, with the spin free and the atoms held. The structures, the band edges, any change in a larger supercell and any hydrogen-like estimate are taken from the first calculation, so those aren't checked.", "formation_energy_from_the_elements_in_mid_gap": {"VASP_eV": -0.99, "dft_eV": -1.01, "difference_as_percent": -1.5}, "search_by_charge": {"+1": "It found no state more than 0.05 eV lower."}}}, "HSE06": {"method": {"name": "HSE06 supercell at one k-point, with the atoms relaxed from where r²SCAN+rVV10 left them after a search in PBEsol, and corrected for its size, with r²SCAN+rVV10's changes of energy in a larger supercell of 96 atoms at four k-points", "program": "Our DFT code, after the semilocal runs in VASP 6.6.1, with our own scripts for the search, the relaxations and the size correction", "known_error": "As it's run here, against 9 measured levels of interstitials (all in Si or Ge), this method was 0.13 eV off on average, or 12% of the gap (28% at worst), where guessing mid-gap is 26% off. Any that it didn't find in the gap (2) count as at its edge. That missed our pass mark, since it lacked over a fifth of the levels. It gave no value for 1 more. The tests of the method as it's run here weren't blind: the calculation, and our rules for which values count, were refined after results on those cases had been seen, though nothing was fitted to them."}, "values": {"host_band_gap_eV": 1.04, "stable_charges": [1, 0], "transition_levels": [{"charges": "+1/0", "rests_on": "a hydrogen-like model with r²SCAN's band mass", "above_valence_band_eV": 1.04, "below_conduction_band_eV": 0.0, "kind": "shallow donor"}]}}, "DD-RSH-CAM": {"method": {"name": "DD-RSH-CAM supercell at one k-point, with the atoms relaxed from where r²SCAN+rVV10 left them after a search in PBEsol, and corrected for its size, with r²SCAN+rVV10's changes of energy in a larger supercell of 96 atoms at four k-points", "program": "Our DFT code, after the semilocal runs in VASP 6.6.1, with our own scripts for the search, the relaxations and the size correction", "known_error": "As it's run here, against 9 measured levels of interstitials (all in Si or Ge), this method was 0.23 eV off on average, or 20% of the gap (54% at worst), and mostly too high, where guessing mid-gap is 26% off. Any that it didn't find in the gap (2) count as at its edge. That missed our pass mark, since it lacked over a fifth of the levels. It gave no value for 1 more. The tests of the method as it's run here weren't blind: the calculation, and our rules for which values count, were refined after results on those cases had been seen, though nothing was fitted to them."}, "values": {"host_band_gap_eV": 1.15, "stable_charges": [1, 0], "transition_levels": [{"charges": "+1/0", "rests_on": "a hydrogen-like model with r²SCAN's band mass", "above_valence_band_eV": 1.15, "below_conduction_band_eV": 0.0, "kind": "shallow donor"}]}}}, "agreement": "The functionals r²SCAN+rVV10, HSE06 and DD-RSH-CAM agree that this defect can turn positive (a donor level), and that it is stable at a charge of +1 and 0. A level counts here however deep it is, and needn't dope the crystal. The one level that can be compared is (+1/0): r²SCAN+rVV10, HSE06 and DD-RSH-CAM make it shallow by the same hydrogen-like model, and differ by 1% of the gap. These results aren't independent: the hybrids start from r²SCAN+rVV10's structures and spins, or from each other's, and try no other charge, and r²SCAN+rVV10 takes HSE06's band edges.", "formation_energy_from_the_elements_in_mid_gap": {"about": "The guest comes from its element at 0 K, and any atom that it replaces returns to its own, so no compound limits their chemical potentials. The Fermi level is in the middle of HSE06's gap, and each method has its own lowest charge there. The elements have r²SCAN's structures and magnetic orders in each method, but for weak moments and moves worth under 0.05 eV, and any change that r²SCAN found in a larger supercell is added in each. Unless it's noted otherwise, the r²SCAN and rev-vdW-DF2 values are VASP's, shifted by our DFT code's difference from it on single points in r²SCAN. The HSE06 value comes from the same code and supercells as its levels, with no dispersion forces. The rev-vdW-DF2 value comes from single points in VASP on r²SCAN's structures and spins, at each charge within 0.5 eV of the lowest in r²SCAN. HSE06's and rev-vdW-DF2's formation energies haven't been checked against measurements.", "r²SCAN+rVV10": {"program": "VASP, shifted towards our DFT code", "charge": 1, "energy_eV": -1.01}, "HSE06": {"program": "our DFT code", "charge": 1, "energy_eV": -0.96, "by_charge_with_fermi_level_at_valence_band_top_eV": {"+1": -1.48}}, "rev-vdW-DF2": {"program": "VASP, shifted towards our DFT code", "charge": 1, "energy_eV": -0.9}, "agreement": {"on_the_sign": "they agree", "spread_eV": 0.11, "spread_as_percent_of_the_mean_size": 11}}, "explaining_quantities": {"about": "These are for the first supercell, and the charges that came out stable, except those whose energy is only an estimate. Each functional relaxes from the last one's structure, and stops once it's predicted to gain under 8 meV more (16 in r²SCAN, after its first step), so distances may be a few hundredths of an Å off its own minimum, or still the last one's. One k-point can split bonds that should be equal, by as much as 6% for a soft centre in a narrow gap, and so a splitting of that size doesn't show a real distortion. A guest's move off its site may be false too. Orbitals are Kohn–Sham ones at the supercell's one k-point, which misses the band edges, and count from that functional's own valence-band top with no correction for the cell's charge, so they aren't transition levels. The nearest atoms needn't all be bonded.", "host_band_edges_on_r²SCAN+rVV10's_structure_with_the_mean_potentials_aligned": {"r²SCAN+rVV10": {"valence_band_top_eV": 0.0, "conduction_band_bottom_eV": 0.74}, "HSE06": {"valence_band_top_eV": -0.17, "conduction_band_bottom_eV": 0.87}}, "host_static_permittivity_in_r²SCAN_principal_values": [13.6, 13.6, 13.6], "r²SCAN+rVV10": {"moments_and_shares": "within VASP's atomic spheres", "by_charge": {"+1": {"no_atom_moved_in_this_functional": true, "nearest_atoms_Å": {"As": [2.56, 2.57, 2.58, 2.58], "Al": [3.02, 3.03], "In": [3.04, 3.05, 3.06, 3.06]}, "largest_move_of_a_host_atom_Å": 0.07, "the_cell's_moment_μB": 0, "highest_filled_orbital": {"eV": -0.53, "percent_on_the_guest": 0}, "lowest_empty_orbital": {"eV": 1.99, "percent_on_the_guest": 3}}}}, "HSE06": {"moments_and_shares": "Hirshfeld's and Voronoi's, in our DFT code", "by_charge": {"+1": {"no_atom_moved_in_this_functional": true, "nearest_atoms_Å": {"As": [2.56, 2.57, 2.58, 2.58], "Al": [3.02, 3.03], "In": [3.04, 3.05, 3.06, 3.06]}, "largest_move_of_a_host_atom_Å": 0.07, "the_cell's_moment_μB": 0, "highest_filled_orbital": {"eV": -0.57, "percent_on_the_guest": 0}, "lowest_empty_orbital": {"eV": 2.35, "percent_on_the_guest": 5}}}}, "DD-RSH-CAM": {"moments_and_shares": "Hirshfeld's and Voronoi's, in our DFT code", "by_charge": {"+1": {"no_atom_moved_in_this_functional": true, "nearest_atoms_Å": {"As": [2.56, 2.57, 2.58, 2.58], "Al": [3.02, 3.03], "In": [3.04, 3.05, 3.06, 3.06]}, "largest_move_of_a_host_atom_Å": 0.07, "the_cell's_moment_μB": 0, "highest_filled_orbital": {"eV": -0.56, "percent_on_the_guest": 0}, "lowest_empty_orbital": {"eV": 2.4, "percent_on_the_guest": 4}}}}}, "structure": {"host": {"relaxed_in": "r²SCAN+rVV10", "relaxed_by": "our DFT code", "cell": {"a": 5.973}, "sites": [["In", "3c", 0, 0.5, 0.5], ["Al", "1a", 0, 0, 0], ["As", "4e", 0.2392, 0.2392, 0.2392]], "starting_structure": "an ordered model of a disordered alloy, made by putting other elements into a structure from the Materials Project or the Crystallography Open Database and relaxing it with the learned potential PET-OMat"}, "defect_in_r²SCAN+rVV10": {"supercell_vectors_Å": [[-5.973, -5.973, 5.973], [-5.973, 5.973, 5.973], [-5.973, 0.0, -11.945]], "the_16_nearest_atoms_from_the_guest_by_charge_Å": {"+1": [["As", 1.56, -1.43, 1.44], ["As", -1.57, -1.43, -1.44], ["As", 1.56, 1.45, -1.44], ["As", -1.57, 1.45, 1.45], ["Al", 3.02, 0.02, 0.0], ["Al", -3.03, 0.01, 0.0], ["In", -0.01, -3.04, 0.0], ["In", 0.0, 0.01, -3.05], ["In", 0.0, 0.01, 3.06], ["In", -0.01, 3.06, 0.0], ["As", 4.43, -1.42, -1.42], ["As", 4.42, 1.44, 1.45], ["As", -4.43, 1.44, -1.44], ["As", -4.45, -1.42, 1.43], ["As", 1.56, -4.55, -1.44], ["As", -1.57, -4.55, 1.45]]}}}, "notes": {"on all the methods": ["Charges from +1 to −1 were calculated, in a supercell of 48 atoms whose images lie 10.3 Å apart. There, at one mean-value k-point, away from Γ, VASP relaxed 38 defect structures with PBEsol, and then, with r²SCAN+rVV10, the best at each charge that the defect held. A relaxation stops, often at its first step in the second functional, once it is predicted to gain under 4 meV more in the first or 8 meV in the second (16 after its first step), and that gain is counted. One that runs out of steps may have up to 50 meV left. The size correction (after Kumagai and Oba) uses a static permittivity of 13.6. Of the structures in PBEsol, 24 began from random places, at a charge of +1. An earlier best structure at each such charge was also relaxed further in PBEsol, towards a tolerance of 0.2 meV. Where PBEsol left other forms near the best there, the lowest few were relaxed in r²SCAN+rVV10 too. That stage found no clearly lower state that is counted. Since the first supercell's size can decide between close structures, one more of them, at a charge of +1, was relaxed in r²SCAN+rVV10 in a larger one too. No clearly lower state came of that.", "At a charge of +1, it has 4 As at 2.57 Å, 2 Al at 3.03 Å and 4 In at 3.05 Å.", "Only its likeliest places and some random ones were calculated, so a lower one may have been missed.", "A guest that takes a host atom's site, and leaves that atom between the others, can count as this defect too, but the search often misses such forms. The values aren't compared with those of the two as separate defects, which may cost less.", "Only the nearest neighbours are listed, so longer bonds may be left out.", "Every value leaves out spin–orbit coupling, which in r²SCAN+rVV10 narrows the host's gap by 0.10 eV (14%).", "The host was relaxed with its symmetry kept. On a coarser k-mesh that both codes took, VASP's gap with the supercell's PAW files differs from our DFT code's in HSE06 by −0.013 eV (−1.3%), and in DD-RSH-CAM by −0.074 eV (−6.4%). The conduction-band bottom is set by our DFT code's gap, so depths below it from VASP's cells would change by as much against VASP's own.", "DD-RSH-CAM's share of exact exchange comes from the electronic permittivity in r²SCAN, and wasn't made self-consistent. Fitted to the screening in the random-phase approximation on r²SCAN's bands, its inverse range is 1.17 Å⁻¹.", "The search can still miss a lower structure. In 91 settled defects of a random sample, twelve further random starting structures at each charge that they held lowered the least energy at some Fermi level by over 0.1 eV in 11, in r²SCAN's first supercell. The median of those falls was 0.4 eV (17% of the gap), and the largest 1.9 eV. Counting unstable charges too, 27 of 424 states fell by over 0.1 eV. This record's search had one more round than was tested there, and how often that still misses a structure wasn't measured.", "To scale any error here, 0.1 eV is 9.6% of this crystal's gap in HSE06. The tests and other runs of ours that the methods' notes cite mostly used earlier builds of the programs."], "on r²SCAN+rVV10": ["Aligned by the mean electrostatic potential, HSE06's valence-band top lies 0.17 eV below r²SCAN+rVV10's, and its conduction-band bottom 0.13 eV above r²SCAN+rVV10's, whose gap is 0.74 eV with the supercell's settings. Unless it is said below, a deep level stays put while those edges move, so its depth changes by that edge's shift.", "With r²SCAN+rVV10, VASP also relaxed the states that are stable or nearly so in a larger supercell, of 96 atoms whose images lie 14.6 Å apart, and corrected them likewise. That changed their energies by −0.02 eV at +1. In that cell they and the perfect crystal were last relaxed with four k-points in place of one, which by itself changed their energies by up to 0.01 eV. The results include those changes, while the structures are the first cell's. Any other charge takes the change of the nearest one that was repeated. Counting from the valence-band top, the first cell alone gave (+1/0) shallow, under 0.01 eV from the conduction-band bottom by a hydrogen-like model.", "The level (+1/0) is shallow: no deeper state of its electron was found by a search that began in PBEsol, and a hydrogen-like model with a calculated band mass of 0.076 free-electron masses binds it by under 0.01 eV.", "These energies put the crystal 8 meV per atom above its competing phases of other formulas, which is within the functional's error, so it is taken as level with them, which narrows the chemical potentials' range or fixes them. From its element at 0 K, whatever else that would form, it costs 0.92 eV less.", "With the Fermi level at the valence-band top, the formation energy is 3.90 eV at a charge of −1. By these runs that charge is never stable, and in a larger cell the defect may not keep it.", "With the Fermi level less than 0.61 eV above the valence-band top its energy is below zero, so it would form until it had pushed the Fermi level back.", "The chemical potentials rest on energies at 0 K in r²SCAN+rVV10, by our DFT code, of the elements, the host and any competing phases, each relaxed within its symmetry and searched for lower magnetic states in small cells. Those phases were picked from lists of known and predicted crystals by earlier calculations and learned potentials' estimates, so one may have been missed. Unmeasured cells that seem to be only the host with a little of the guest weren't counted.", "The potentials depend on a compound of which our lists have no measured structure. If it isn't really so stable, the defect would usually cost less."], "on HSE06": ["Our DFT code then relaxed the perfect cell and three of the defect's structures in HSE06, on the same lattice but without dispersion forces. The perfect cell's atoms hardly moved. The valence-band top and the gap of 1.04 eV are HSE06's by our DFT code for the crystal's own cell, whose atoms were relaxed likewise, but on a k-mesh and with its symmetry kept. That hardly changed the gap.", "At each structure's end our DFT code searched for a lower electronic state, with the net spin free. The atoms were held in that search, so it can miss a state that is lower only once they have moved. For the states that count it found none more than 0.03 eV lower.", "With r²SCAN+rVV10, VASP also relaxed the states that are stable or nearly so in a larger supercell, of 96 atoms whose images lie 14.6 Å apart, and corrected them likewise. That changed their energies by −0.02 eV at +1. In that cell they and the perfect crystal were last relaxed with four k-points in place of one, which by itself changed their energies by up to 0.01 eV. HSE06 wasn't run in that cell, and its energies at those charges are given the same changes. Any other charge takes the change of the nearest one that was repeated.", "As the Fermi level rises through the gap, the defect's charge goes from +1 to 0. (+1/0) is shallow: no deeper state of its electron was found, and a hydrogen-like model with a calculated band mass of 0.076 free-electron masses binds it by under 0.01 eV. No negative state was found to be stable in the gap.", "Counting from the valence-band top, the study from r²SCAN+rVV10's energies, in the same gap, has (+1/0) shallow, under 0.01 eV from the conduction-band bottom by a hydrogen-like model.", "The defect's own relaxation in HSE06 gained 0.00 eV at +1, 0.01 eV at 0 and 0.01 eV at −1.", "A shallow level's depth isn't the hybrid's own, since the model takes the mass and permittivity that the study in r²SCAN used."], "on DD-RSH-CAM": ["Our DFT code then relaxed the perfect cell and three of the defect's structures in DD-RSH-CAM, on the same lattice but without dispersion forces. The perfect cell's atoms hardly moved. The valence-band top and the gap of 1.15 eV are DD-RSH-CAM's by our DFT code for the crystal's own cell, whose atoms were relaxed likewise, but on a k-mesh and with its symmetry kept. That hardly changed the gap. DD-RSH-CAM's share of exact exchange falls from 100% at short range to 9% at long range, which is the inverse of the crystal's electronic permittivity, and is half way between at 0.4 Å.", "At each structure's end our DFT code searched for a lower electronic state, with the net spin free. The atoms were held in that search, so it can miss a state that is lower only once they have moved. For the states that count it found none more than 0.03 eV lower.", "With r²SCAN+rVV10, VASP also relaxed the states that are stable or nearly so in a larger supercell, of 96 atoms whose images lie 14.6 Å apart, and corrected them likewise. That changed their energies by −0.02 eV at +1. In that cell they and the perfect crystal were last relaxed with four k-points in place of one, which by itself changed their energies by up to 0.01 eV. DD-RSH-CAM wasn't run in that cell, and its energies at those charges are given the same changes. Any other charge takes the change of the nearest one that was repeated.", "As the Fermi level rises through the gap, the defect's charge goes from +1 to 0. (+1/0) is shallow: no deeper state of its electron was found, and a hydrogen-like model with a calculated band mass of 0.076 free-electron masses binds it by under 0.01 eV. No negative state was found to be stable in the gap.", "Counting from the valence-band top, the study from r²SCAN+rVV10's energies, in HSE06's gap of 1.0 eV, has (+1/0) shallow, under 0.01 eV from the conduction-band bottom by a hydrogen-like model.", "The defect's own relaxation in DD-RSH-CAM gained 0.00 eV at +1, 0.01 eV at 0 and 0.02 eV at −1.", "A shallow level's depth isn't the hybrid's own, since the model takes the mass and permittivity that the study in r²SCAN used."]}, "run_times": ["HSE06 single point, with a search for lower states, in our DFT code (48 atoms): 203 s on 8 vCPUs (Intel Xeon).", "HSE06 relaxation, with a search for lower states, in our DFT code, 4 runs (48 to 49 atoms): 138 to 850 s each on 8 vCPUs (AMD EPYC, Intel Xeon).", "HSE06 band edges of the host in our DFT code (8 atoms): 7 s on 16 vCPUs (AMD EPYC).", "HSE06 relaxation of the host's own cell in our DFT code (8 atoms): 22 s on 8 vCPUs (Intel Xeon).", "HSE06 band edges of the host in our DFT code (8 atoms): 18 s on 8 vCPUs (AMD EPYC).", "DD-RSH-CAM single point, with a search for lower states, in our DFT code (48 atoms): 281 s on 8 vCPUs (AMD EPYC).", "DD-RSH-CAM relaxation, with a search for lower states, in our DFT code, 4 runs (48 to 49 atoms): 147 to 606 s each on 8 vCPUs (AMD EPYC, Intel Xeon).", "DD-RSH-CAM band edges of the host in our DFT code (8 atoms): 8 s on 16 vCPUs (AMD EPYC).", "DD-RSH-CAM relaxation of the host's own cell in our DFT code (8 atoms): 57 s on 8 vCPUs (Intel Xeon).", "DD-RSH-CAM band edges of the host in our DFT code (8 atoms): 63 s on 8 vCPUs (Intel Xeon).", "HSE06 single point of a reference in our DFT code (1 atoms): 7 s on 8 vCPUs (AMD EPYC).", "r²SCAN+rVV10 single point, with a search for lower states, in our DFT code, 2 runs (48 to 49 atoms): 111 to 126 s each on 8 vCPUs (Intel Xeon).", "r²SCAN+rVV10 single point of a reference in our DFT code (1 atoms): 3 s on 8 vCPUs (AMD EPYC)."]}